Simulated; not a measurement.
{"formula": "CaAl2(NH2)8", "space_group": "Pc", "property": "one free layer's structure and bands, and the energy to peel it off the crystal", "method": {"name": "r²SCAN+rVV10, with HSE06 for the gap that is marked so", "program": "dft", "known_error": "In our tests its exfoliation energies lay within the wide scatter of measurements for three crystals and 35% under the one measurement for a fourth, the gaps of 11 monolayers were on average a fifth narrower than tunnelling spectra give on a substrate (which itself narrows them), and the ionisation energies of three dichalcogenides were within 0.15 eV of the usual values on a substrate, so that with the narrow gaps their affinities came out 0.4 to 0.6 eV too large, while wide-gap BN's ionisation energy was 1.5 eV too small. Those tests were all without HSE06."}, "notes": ["The layers touch through hydrogen atoms and may be held by hydrogen bonds, which hold none of the crystals in our tests.", "The layer's values leave out spin–orbit coupling.", "The shortest contact between the crystal's layers is H–H.", "The layer was relaxed with about 14 Å of vacuum between its images, keeping its symmetry, and wasn't tested for distortions or unstable vibrations. Its cell is converged to about 0.3% by its stress, with any steps made between relaxations in fixed cells.", "The space group and the ground state are the bulk crystal's, as are the sizes of the errors in the later notes, though their warnings about the method hold for the layer too.", "The remaining notes are on the crystal's structure and ground state.", "The gap in r²SCAN+rVV10 is typically 20 to 30% too narrow, by our tests."], "caution": "Some of these results are doubtful; see the notes after them.", "structure": {"free_layer": {"layer_group_in_its_standard_setting": "p11a", "cell": {"a": 6.34, "b": 12.359, "gamma": 90.49}, "columns": ["element", "x", "y", "height_Å"], "atoms": [["Ca", 0.008, 0.0008, -0.875], ["Ca", 0.008, 0.5008, 0.875], ["Al", 0.4591, 0.9583, -2.299], ["Al", 0.953, 0.7421, -0.501], ["Al", 0.953, 0.2421, 0.501], ["Al", 0.4591, 0.4583, 2.299], ["N", 0.4884, 0.827, -3.109], ["N", 0.2273, 0.0316, -3.013], ["N", 0.7002, 0.048, -2.345], ["N", 0.9987, 0.8159, -2.072], ["N", 0.8763, 0.3476, -0.731], ["N", 0.7642, 0.6262, -0.629], ["N", 0.3818, 0.9315, -0.52], ["N", 0.1971, 0.1765, -0.139], ["N", 0.1971, 0.6765, 0.139], ["N", 0.3818, 0.4315, 0.52], ["N", 0.7642, 0.1262, 0.629], ["N", 0.8763, 0.8476, 0.731], ["N", 0.9987, 0.3159, 2.072], ["N", 0.7002, 0.548, 2.345], ["N", 0.2273, 0.5316, 3.013], ["N", 0.4884, 0.327, 3.109], ["H", 0.4881, 0.8137, -4.104], ["H", 0.1424, 0.989, -3.696], ["H", 0.2556, 0.105, -3.43], ["H", 0.7678, 0.0472, -3.268], ["H", 0.8811, 0.8182, -2.76], ["H", 0.553, 0.7623, -2.652], ["H", 0.1377, 0.8043, -2.563], ["H", 0.6759, 0.1278, -2.154], ["H", 0.9397, 0.3465, -1.66], ["H", 0.7325, 0.5967, -1.554], ["H", 0.2722, 0.2058, -0.958], ["H", 0.7212, 0.3647, -0.843], ["H", 0.3101, 0.6622, -0.555], ["H", 0.3704, 0.8522, -0.262], ["H", 0.4634, 0.4696, -0.215], ["H", 0.6259, 0.6281, -0.127], ["H", 0.6259, 0.1281, 0.127], ["H", 0.4634, 0.9696, 0.215], ["H", 0.3704, 0.3522, 0.262], ["H", 0.3101, 0.1622, 0.555], ["H", 0.7212, 0.8647, 0.843], ["H", 0.2722, 0.7058, 0.958], ["H", 0.7325, 0.0967, 1.554], ["H", 0.9397, 0.8465, 1.66], ["H", 0.6759, 0.6278, 2.154], ["H", 0.1377, 0.3043, 2.563], ["H", 0.553, 0.2623, 2.652], ["H", 0.8811, 0.3182, 2.76], ["H", 0.7678, 0.5472, 3.268], ["H", 0.2556, 0.605, 3.43], ["H", 0.1424, 0.489, 3.696], ["H", 0.4881, 0.3137, 4.104]], "relaxed_in": "r²SCAN+rVV10"}, "bulk_crystal": {"cell": {"a": 6.295, "b": 6.187, "c": 12.162, "beta": 90.59}, "sites": [["Ca", "2a", -0.0023, 0.1694, 0.0012], ["Al", "2a", 0.045, 0.0595, 0.258], ["Al", "2a", 0.5473, 0.424, 0.0393], ["N", "2a", 0.0274, 0.3304, 0.1951], ["N", "2a", 0.0716, 0.1328, 0.6401], ["N", "2a", 0.2591, 0.0326, 0.3637], ["N", "2a", 0.2859, 0.4434, 0.9652], ["N", "2a", 0.5627, 0.4174, 0.6679], ["N", "2a", 0.6103, 0.1385, 0.0772], ["N", "2a", 0.7757, 0.49, 0.4534], ["N", "2a", 0.8015, 0.0206, 0.8332], ["H", "2a", 0.1518, 0.4341, 0.1996], ["H", "2a", 0.1972, 0.4276, 0.4886], ["H", "2a", 0.2125, 0.2117, 0.6333], ["H", "2a", 0.2824, 0.4486, 0.8816], ["H", "2a", 0.3294, 0.1711, 0.3903], ["H", "2a", 0.378, 0.0743, 0.8508], ["H", "2a", 0.493, 0.47, 0.7377], ["H", "2a", 0.5174, 0.0235, 0.0415], ["H", "2a", 0.5548, 0.254, 0.6664], ["H", "2a", 0.614, 0.1063, 0.1592], ["H", "2a", 0.697, 0.0924, 0.3592], ["H", "2a", 0.7166, 0.1454, 0.8012], ["H", "2a", 0.765, 0.4839, 0.3702], ["H", "2a", 0.8503, 0.3518, 0.4767], ["H", "2a", 0.8929, 0.4206, 0.2016], ["H", "2a", 0.9585, 0.2503, 0.6408]], "relaxed_in": "r²SCAN+rVV10", "starting_structure": "a calculated one from the Open Quantum Materials Database"}}, "values": {"exfoliation_energy_meV_per_Å2": 19.4, "exfoliation_energy_meV_per_atom": 28, "layer_band_gap_eV": 3.62, "layer_gap_is_direct": true, "layer_valence_top_at": "Γ", "layer_conduction_bottom_at": "Γ", "layer_band_gap_hse06_eV": 4.36, "layer_ionisation_energy_eV": 4.9, "layer_electron_affinity_eV": 1.28, "layer_magnetic_order": "none", "layer_thickness_between_outermost_nuclei_Å": 8.21, "layer_strain_when_freed_percent": {"least": 0.7, "greatest": 1.6}, "layer_spacing_in_the_crystal_Å": 6.19, "shortest_contact_between_layers_Å": 2.03}, "ground_state": {"method": "r²SCAN+rVV10", "program": "dft", "energy_above_hull_meV_per_atom": 6, "magnetic_order": "none"}, "notes_on_the_results": {"notes": ["The layer changes its shape when it's freed, with atoms moving by up to 0.7 Å.", "The crystal's layers may have a better stacking, from which peeling would take more, but the search for it didn't settle.", "Where the edges lie is less sure than the gap, since other valleys may come close.", "In HSE06, by the DFT code, at the same positions and without spin–orbit coupling, the layer's gap is 4.36 eV, direct or nearly so. The crystal's gap in HSE06 is 4.79 eV.", "The lowest empty level lies so near the vacuum's that it may be a diffuse state, which spreads out from the layer's faces. Its depth, and so the gap and the affinity, can depend much on the functional."]}, "run_times": {"this_property": ["r²SCAN+rVV10 single point, 12 runs (54 atoms): from 16 s to 35 s (both of those: 40 k-points) on 16 vCPUs (Intel Xeon), summing to 5.0 min.", "r²SCAN+rVV10 relaxation in a fixed cell, 6 runs (54 atoms, 8 k-points, cell with vacuum): from 26 s (7 steps) to 82 s (12 steps) on 16 vCPUs, summing to 4.2 min.", "r²SCAN+rVV10 single point with band energies, 2 runs (54 atoms, 8 k-points, cell with vacuum): 24 s (bands at 27 k-points) and 63 s (bands at 21 k-points) on 16 vCPUs.", "HSE06 single point with band energies (54 atoms, 4 k-points, bands at 3 k-points, cell with vacuum): 63 s on 32 vCPUs (Intel Xeon).", "HSE06 single point (54 atoms, 12 k-points): 22 s on 16 vCPUs (Intel Xeon).", "Together these used 3.5 vCPU-hours."]}}